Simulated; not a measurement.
{"formula": "K2SnBr6", "space_group": "P4/mnc", "property": "Mössbauer parameters", "of": {"nucleus": "119Sn"}, "method": {"name": "r²SCAN+rVV10", "program": "dft", "known_error": "In our tests its isomer shifts missed 27 measured ones by 0.12 mm/s on average, and its splittings were typically a quarter off, and too large for tin(II)."}, "notes": ["The parameters are for atoms at rest. Velocities are for the γ ray of 23.87 keV. The splitting has the sign of eQVzz, for the excited level's tabulated quadrupole moment Q of −132 mb (Stone, IAEA, INDC(NDS)-0833, 2021).", "The isomer shift is against CaSnO₃ or SnO₂, from the density at the nucleus by a straight line that is fitted to the measured shifts of 27 sites. How well it ranks similar crystals hasn't been tested.", "Spin–orbit coupling is left out, which can move the gradients at and beside Sn. In our tests it moved some heavy elements' by next to nothing, and Bi's in Bi₂Se₃ by over half.", "The remaining notes are on the crystal's structure and ground state.", "The gap of a halide in r²SCAN+rVV10 is typically 25 to 35% too narrow, by our tests."], "values": {"sites": {"Sn": {"isomer_shift_mm_per_s": 1.05, "quadrupole_splitting_mm_per_s": -0.16, "Vzz_1e21_V_per_m2": 1.98, "asymmetry": 0, "Vzz_axis": "along c (towards a neighbouring Br)"}}}, "structure": {"cell": {"a": 7.227, "c": 10.944}, "sites": [["K", "4d", 0, 0.5, 0.25], ["Sn", "2a", 0, 0, 0], ["Br", "4e", 0, 0, 0.2406], ["Br", "8h", 0.1988, 0.3016, 0]], "relaxed_in": "r²SCAN+rVV10", "starting_structure": "a calculated one from the Open Quantum Materials Database"}, "ground_state": {"method": "r²SCAN+rVV10", "program": "dft", "energy_above_hull_meV_per_atom": 0, "magnetic_order": "none"}, "notes_on_the_results": {"notes": ["By Löwdin's projections, Sn's valence shell holds 1.17 s and 1.92 p electrons, of which the p orbital along the axis of Vzz holds 0.64 electrons, and the two across it 0.64 each on average. These counts move charge from anions to cations, so they compare only between sites with like neighbours, and to about 0.03 electron. In our tests an imbalance of under 0.2 electron followed the gradient poorly. In a few test crystals an s electron was worth about +3.6 mm/s of shift, and a p electron −0.4."]}, "run_times": {"this_property": ["r²SCAN+rVV10 single point with electric field gradients (18 atoms, 64 k-points): 29 s on 4 vCPUs (AMD EPYC).", "r²SCAN+rVV10 single point (18 atoms, 64 k-points): 28 s on 4 vCPUs (AMD EPYC).", "Together these used 3.8 vCPU-minutes."]}}